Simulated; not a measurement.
{"formula": "Zn3SnSb3", "space_group": "R-3", "property": "Mössbauer parameters", "of": {"nucleus": "119Sn"}, "method": {"name": "r²SCAN+rVV10", "program": "dft", "known_error": "In our tests its isomer shifts missed 27 measured ones by 0.12 mm/s on average, and its splittings were typically a quarter off, and too large for tin(II)."}, "notes": ["The parameters are for atoms at rest. Velocities are for the γ ray of 23.87 keV. The splitting has the sign of eQVzz, for the excited level's tabulated quadrupole moment Q of −132 mb (Stone, IAEA, INDC(NDS)-0833, 2021).", "The isomer shift is against CaSnO₃ or SnO₂, from the density at the nucleus by a straight line that is fitted to the measured shifts of 27 sites. How well it ranks similar crystals hasn't been tested.", "Spin–orbit coupling is left out, which can move the gradients at and beside Sn and Sb. In our tests it moved some heavy elements' by next to nothing, and Bi's in Bi₂Se₃ by over half."], "values": {"sites": {"Sn": {"isomer_shift_mm_per_s": 3.04, "quadrupole_splitting_mm_per_s": -0.14, "Vzz_1e21_V_per_m2": 1.64, "asymmetry": 0, "Vzz_axis": "along c"}}}, "structure": {"cell": {"a": 7.431, "c": 22.341}, "sites": [["Zn", "18f", 0.0058, 0.3243, 0.4632], ["Sn", "6c", 0, 0, 0.3367], ["Sb", "18f", 0.004, 0.3441, 0.5855]], "relaxed_in": "r²SCAN+rVV10", "starting_structure": "a calculated one from the Alexandria database"}, "ground_state": {"method": "r²SCAN+rVV10", "program": "dft", "energy_above_hull_meV_per_atom": 98, "magnetic_order": "none"}, "notes_on_the_results": {"notes": ["At Sn, a coarser mesh of k-points changes the quadrupole splitting by 0.01 mm/s.", "By Löwdin's projections, Sn's valence shell holds 1.73 s and 2.11 p electrons, of which the p orbital along the axis of Vzz holds 0.70 electrons, and the two across it 0.70 each on average. These counts move charge from anions to cations, so they compare only between sites with like neighbours, and to about 0.03 electron. In our tests an imbalance of under 0.2 electron followed the gradient poorly. In a few test crystals an s electron was worth about +3.6 mm/s of shift, and a p electron −0.4."]}, "run_times": {"this_property": ["r²SCAN+rVV10 single point with electric field gradients, 2 runs (14 atoms): 14 s (320 k-points) and 17 s (648 k-points) on 16 vCPUs (AMD EPYC).", "r²SCAN+rVV10 single point (14 atoms, 320 k-points): 34 s on 16 vCPUs (Intel Xeon).", "Together these used 17 vCPU-minutes."]}}